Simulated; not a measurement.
{"formula": "Cu3ZnFe4O12", "space_group": "Im-3", "property": "relaxed structure and formation energy", "method": {"name": "r²SCAN+U (U = 3 eV on Cu and 2.5 eV on Fe)", "program": "dft", "known_error": "On oxides, oxysalts and halides of mono- and divalent Cu in our tests, each left out of the fit of its elements' energies, it missed measured formation enthalpies by 0.02 eV per atom on average. Its competing phases and elements may have used any of our builds. Put on one zero, their energies agreed within 0.13 meV per atom in nine of ten, but about one magnetic run in fifty ended in another state."}, "notes": ["A learned potential took the relaxation's first steps, and DFT finished it. No distortion of lower symmetry was looked for, except any that an order of spins or orbitals brings, so the crystal may be unstable against one.", "The hull is built from a list of measured and predicted phases of these elements, in the same method. Most of those were relaxed by a learned potential and then loosely by DFT, which in a few left the potential's cell as it was.", "The energies of the metals with a U, and of O₂, F₂ and Cl₂, each have a shift that is fitted to measured formation enthalpies.", "The states at the Fermi level are averaged over about 0.1 eV.", "The formation energy is relative to Cu's fitted energy, hcp Zn, Fe's fitted energy and O₂'s fitted energy.", "Our list of phases has no other structure of this formula, so none was compared.", "The relaxed crystal is itself among the listed phases, one from the Materials Project.", "r²SCAN+U can choose the wrong magnetic order, or give one to a crystal that really has none."], "caution": "Some of these results are doubtful; see the notes after them.", "values": {"formation_energy_eV_per_atom": -1.111, "energy_above_hull_meV_per_atom": 156, "band_gap_eV": 0.0, "states_at_fermi_level_per_eV_per_atom": 0.08, "unenhanced_sommerfeld_coefficient_mJ_per_K2_per_mol_of_atoms": 0.19, "density_g_per_cm3": 5.71, "volume_Å3_per_atom": 9.76, "magnetic_order": "ferrimagnetic", "kind_of_order_is_decided_in_this_method": true, "net_moment_μB_per_formula_unit": 9.0, "dimensions_of_bonding": 3, "is_polar": false, "nearest_neighbours_Å": {"Cu–O": 1.85, "Fe–O": 1.97, "Zn–O": 2.58}, "neighbours": {"Cu": "4 O at 1.85 Å [CuO₄ square, angles 83 to 97°]", "Zn": "12 O at 2.58 Å [ZnO₁₂ icosahedron]", "Fe": "6 O at 1.97 Å [FeO₆ octahedron]", "O": "1 Cu at 1.85 Å, 2 Fe at 1.97 Å and 1 Zn at 2.58 Å"}, "shortest_distances_of_other_pairs_Å": {"Cu–Fe": 3.16, "Zn–Fe": 3.16, "Cu–Cu": 3.65, "Cu–Zn": 3.65, "Fe–Fe": 3.65}, "lowest_mixture_of_other_formulas": [{"formula": "ZnFe2O4", "space_group": "Fd-3m", "share_of_atoms": 0.35, "formation_energy_eV_per_atom": -1.705, "structure_is_from": "the Materials Project"}, {"formula": "CuO", "space_group": "C2/c", "share_of_atoms": 0.3, "formation_energy_eV_per_atom": -0.813, "structure_is_from": "the Materials Project"}, {"formula": "Fe2O3", "space_group": "R-3c", "share_of_atoms": 0.25, "formation_energy_eV_per_atom": -1.703, "structure_is_from": "the Materials Project"}, {"formula": "O2", "share_of_atoms": 0.1}], "energy_above_that_mixture_meV_per_atom": 156}, "structure": {"cell": {"a": 7.308}, "sites": [["Cu", "6b", 0, 0.5, 0.5], ["Zn", "2a", 0, 0, 0], ["Fe", "8c", 0.25, 0.25, 0.25], ["O", "24g", 0, 0.1684, 0.3107]], "relaxed_in": "r²SCAN+U (U = 3 eV on Cu and 2.5 eV on Fe)", "before_relaxation": {"source": "a calculated one from the Alexandria database", "space_group": "Im-3", "cell": {"a": 7.405}, "sites": [["Cu", "6b", 0, 0.5, 0.5], ["Zn", "2a", 0, 0, 0], ["Fe", "8c", 0.25, 0.25, 0.25], ["O", "24g", 0, 0.1679, 0.312]]}}, "notes_on_the_results": {"notes": ["Through its 4 O, Cu shares edges with 2 Zn, and corners with 8 Fe. Through its 12 O, Zn shares faces with 8 Fe, and edges with 6 Cu. Through its 6 O, Fe shares faces with 2 Zn, and corners with 6 Cu and 6 Fe (Fe–O–Fe 136°).", "In its magnetic order, a distortion strains the crystal by up to 0.6% and shifts atoms by up to 0.05 Å, which is averaged out in the structure that is given. Before that averaging, 3/4 of Fe has 6 O (2 at 1.95, 2 at 1.97 and 2 at 1.99 Å) and 1/4 has 6 O at 1.99 Å.", "Occupations of the d shells' natural orbitals, out of 1 for each spin, with U = 3 eV on Cu and 2.5 eV on Fe: Cu, majority 1.00, 0.99 × 2, 0.98, 0.68 and minority 1.00, 0.99 × 2, 0.98, 0.60; Fe, majority 1.00, 0.99 × 2, 0.97, 0.93 and minority 0.29, 0.27, 0.12, 0.10, 0.09.", "The electrons with a U may settle in several states, and this is the lowest that a search found in this cell.", "It has no gap, as the valence and conduction bands overlap, by at least 0.50 eV.", "The crystal comes out as a metal with its U, which suits insulators: a U favours moments, and an order of charges or orbitals that would open a gap can be missed."]}, "run_times": {"relaxation_and_ground_state": ["The learned potential PET-OMat, first guess at the structure, which DFT may not use (20 atoms): 7 s on 4 vCPUs (Intel Xeon).", "r²SCAN+U single point, 10 runs (20 atoms): from 13 s (3×3×3 k-mesh, spin-polarised, light settings) to 32 s (6×6×6 k-mesh, spin-polarised, light settings) on 4 vCPUs (Intel Xeon), summing to 3.6 min.", "r²SCAN+U single point, 13 runs (spin-polarised, light settings): from 11 s to 55 s (both of those: 20 atoms, 6×6×6 k-mesh) on 16 vCPUs (Intel Xeon), summing to 5.9 min.", "r²SCAN+U search for the lowest filling of the orbitals, 3 runs (20 atoms, 3×3×3 k-mesh, spin-polarised, light settings): 23 to 63 s each on 4 vCPUs (Intel Xeon), summing to 2.1 min.", "r²SCAN+U relaxation, 7 runs (20 atoms, spin-polarised): from 16 s (6×6×6 k-mesh, 5 steps) to 58 s (500 k-points, 2 steps) on 16 vCPUs (Intel Xeon), summing to 4.7 min.", "r²SCAN+U single point with band energies, 5 runs (20 atoms, 8×8×8 k-mesh, spin-polarised): from 23 s (bands at 59 k-points) to 47 s (bands at 38 k-points) on 16 vCPUs (Intel Xeon), summing to 2.9 min.", "Together these used 4.0 vCPU-hours."]}}